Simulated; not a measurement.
{"formula": "C16H12K2O6", "space_group": "P2_1/c", "property": "point defect", "of": {"defect": "C vacancy", "site": ["C", "4e", 0.4678, 0.068, 0.0228]}, "method": {"name": "DD-RSH-CAM supercell at one k-point, with the atoms held where r²SCAN+rVV10 left them after a search in PBEsol, and corrected for its size", "program": "VASP 6.6.1, with our DFT code for the band gap and the permittivities, and pydefect 0.10.1 for the correction"}, "notes": ["Only the nearest neighbours are listed, so longer bonds may be left out.", "The remaining notes are on the crystal's structure and ground state.", "The gap in r²SCAN+rVV10 is typically 20 to 30% too narrow, by our tests."], "caution": "Some of these results are doubtful; see the notes after them.", "values": {"host_band_gap_eV": 6.6, "stable_charges": [0, -2], "transition_levels": [{"charges": "0/-2", "above_valence_band_eV": 6.35, "below_conduction_band_eV": 0.25}]}, "structure": {"cell": {"a": 18.119, "b": 3.916, "c": 11.206, "beta": 108.36}, "sites": [["K", "4e", 0.0613, 0.1816, 0.1496], ["H", "4e", 0.1917, 0.7118, 0.2439], ["H", "4e", 0.2321, 0.1177, 0.6132], ["H", "4e", 0.3221, 0.5962, 0.7471], ["H", "4e", 0.362, 0.1891, 0.1178], ["H", "4e", 0.4356, 0.6427, 0.5472], ["H", "4e", 0.492, 0.2308, 0.1055], ["C", "4e", 0.1225, 0.7137, 0.9236], ["C", "4e", 0.2022, 0.5956, 0.9281], ["C", "4e", 0.2288, 0.6548, 0.8255], ["C", "4e", 0.2515, 0.0712, 0.5326], ["C", "4e", 0.3015, 0.5457, 0.8263], ["C", "4e", 0.3249, 0.1822, 0.5353], ["C", "4e", 0.3492, 0.1301, 0.4304], ["C", "4e", 0.4678, 0.068, 0.0228], ["O", "4e", 0.0805, 0.6559, 0.3218], ["O", "4e", 0.1012, 0.674, 0.0197], ["O", "4e", 0.4186, 0.2395, 0.4211]], "relaxed_in": "r²SCAN+rVV10", "starting_structure": "a measured one from the Crystallography Open Database"}, "ground_state": {"method": "r²SCAN+rVV10", "program": "our DFT code", "energy_above_hull_meV_per_atom": 178, "magnetic_order": "none"}, "notes_on_the_results": {"notes": ["Charges from +2 to −2 were calculated, in a supercell of 216 atoms whose images lie 11.2 Å apart. There, at one mean-value k-point, away from Γ, VASP relaxed 17 defect structures with PBEsol, and then, with r²SCAN+rVV10, the best at each charge that the defect held. A relaxation stops, often at its first step in the second functional, once it is predicted to gain under 4 meV more in the first or 8 meV in the second, and that gain is counted. One that runs out of steps may have up to 50 meV left. The size correction (after Kumagai and Oba) uses a static permittivity of 3.1 to 4.4 by axis. Of three sites it is on the one that is lowest at a charge of 0, by 1.66 and 3.84 eV in PBEsol. Its other charges were started only there, and on another site its levels may differ. Of the eight sites that C has, only three were calculated.", "VASP then ran DD-RSH-CAM on five of the defect's structures and on the perfect cell, with the atoms held. Those are the states that were stable in r²SCAN or might become so, and the hybrid hasn't tested any other charge. The valence-band top is the perfect cell's highest level, moved by r²SCAN's step from its k-point to the true top, and the gap of 6.6 eV is DD-RSH-CAM's by our DFT code. DD-RSH-CAM's share of exact exchange falls from 100% at short range to 37% at long range, which is the inverse of the crystal's electronic permittivity, and is half way between at 0.4 Å.", "As the Fermi level rises through the gap, the defect's charge goes from 0 to −2. (0/−2) lies 6.35 eV above the valence-band top and 0.25 eV below the conduction-band bottom. It takes more than one electron at once (negative U), and there the charge −1 lies 0.85 eV higher. No positive state was found to be stable in the gap.", "Counting from the valence-band top, the study from r²SCAN+rVV10's energies, in HSE06's gap of 4.7 eV, has no level in the gap.", "At a charge of 0, one H atom nearby moves 1.6 Å, into the empty site, and then has 1 O at 0.97 Å, while one other H atom moves 0.8 Å, and 4 atoms have between them formed 1 H–O bond of 0.97 Å and 1 C–H bond of 1.09 Å. At a charge of −2, one H atom nearby moves 2.0 Å away from the site, and then has 4 H at 2.00 to 2.35 Å, while one other H atom moves 1.3 Å, and one C and one H have formed a bond of 1.09 Å.", "At a charge of −2, DD-RSH-CAM leaves a force of 1.4 eV/Å, net of any in the perfect cell, on an atom, so that state might gain up to some tenths of an eV by relaxing.", "That near the conduction-band bottom, and at so high a charge, (0/−2) may not lie in the gap at all, given the error of the correction for the cell's size.", "In the study in r²SCAN, the last electron at a charge of −2 is bound hardly more deeply, if at all, than one that traps itself in the perfect crystal, which gains perhaps 0.39 eV with its self-interaction avoided. So it may belong or pass to the host, and that charge may not be stable. In our tests on nine oxides of Zn, Cd or main-group metals, DD-RSH-CAM's gap was always wider than the measured one, by 0.7 eV on average. So this gap may be too wide, and levels may lie nearer one edge or both than is given."], "on_the_method": {"known_error": "This sort of defect wasn't checked systematically, but donors' levels deeper than 0.1 eV were 0.4 eV from measured ones on average, and anion vacancies' 0.2 eV."}}, "run_times": {"this_property": ["Our DFT code, r²SCAN DFPT permittivity and Born charges with their ground state (72 atoms, 18 k-points, further k-points of its own for the field's response): 39 s on 16 vCPUs (AMD EPYC).", "Our DFT code, RPA@r²SCAN dielectric matrix at one q-point with its ground state (72 atoms, 2 k-points, 3,148 empty bands, 100 eV screening cutoff): 5.8 min on 16 vCPUs (AMD EPYC).", "Our DFT code, DD-RSH-CAM single point (72 atoms, 10 k-points): 4.7 min on 32 vCPUs (Intel Xeon).", "Our DFT code, DD-RSH-CAM's screened stand-in single point with band energies (72 atoms, 10 k-points, bands at 1 k-point): 2.0 min on 32 vCPUs (AMD EPYC).", "Our DFT code, r²SCAN single point, 2 runs (72 atoms): 9 s (18 k-points) and 20 s (60 k-points) on 16 vCPUs (AMD EPYC).", "Our DFT code, r²SCAN single point with band energies, 3 runs (72 atoms): from 15 s (18 k-points, bands at 11 k-points) to 22 s (18 k-points, bands at 37 k-points) on 16 vCPUs (AMD EPYC), summing to 52 s.", "Our DFT code, HSE06 single point with band energies (72 atoms, 10 k-points, bands at 1 k-point): 3.0 min on 32 vCPUs (AMD EPYC).", "Our DFT code, r²SCAN DFPT Γ-point phonons, permittivity and Born charges with their ground state (72 atoms, 18 k-points, further k-points of its own for the field's response): 4.6 min on 16 vCPUs (AMD EPYC).", "pydefect, finite-size charge corrections, 21 runs: 3 to 4 s each on 4 vCPUs (AMD EPYC), summing to 77 s.", "Its runs, timed or not, include those on the perfect crystal, and the semilocal search for the defect's structures."]}}